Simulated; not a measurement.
{"formula": "YCuSnSe2S", "space_group": "Cmcm", "property": "band gap", "method": {"name": "HSE06, without phonons or spin–orbit coupling, but for the values that name the coupling", "program": "dft", "known_error": "In our tests on 80 compounds of Cu or Ag, HSE06 missed the measured gap by 0.35 eV on average, and was usually too narrow."}, "notes": ["HSE06's band edges were sought on its k-mesh, at points where the ground state's bands lie at or near their edges, and where its own levels pointed to a narrower gap. So a place that symmetry doesn't fix is usually taken from those bands, and is only rough.", "The change that spin–orbit coupling makes to the gap is from HSE06 made self-consistent with it.", "Coordinates of k are in the reciprocal axes of the conventional cell."], "values": {"band_gap_eV": 2.01, "gap_type": "indirect", "valence_top_at": "Γ", "conduction_bottom_at": "zone-boundary point k = (0, 1, 0)", "least_direct_gap_eV": 2.2, "least_direct_gap_at": "near k = (0, 0.67, 0)", "band_gap_with_spin_orbit_eV": 1.97, "least_direct_gap_with_spin_orbit_eV": 2.16}, "structure": {"cell": {"a": 3.982, "b": 13.291, "c": 10.252}, "sites": [["Y", "4a", 0, 0, 0], ["Cu", "4c", 0, 0.4762, 0.25], ["Sn", "4c", 0, 0.7471, 0.25], ["Se", "8f", 0, 0.3556, 0.0689], ["S", "4c", 0, 0.0743, 0.25]], "relaxed_in": "r²SCAN", "starting_structure": "a calculated one from the Open Quantum Materials Database"}, "ground_state": {"method": "r²SCAN", "program": "dft", "energy_above_hull_meV_per_atom": 67, "band_gap_eV": 1.48, "band_gap_with_spin_orbit_eV": 1.43, "magnetic_order": "none"}, "run_times": {"this_property": ["HSE06 single point with band energies, 2 runs (12 atoms): 23 s (20 k-points, bands at 2 k-points) and 51 s (81 k-points, bands at 6 k-points) on 16 vCPUs (AMD EPYC).", "HSE06+SOC single point with band energies (12 atoms, 20 k-points, bands at 2 k-points): 2.0 min on 32 vCPUs (AMD EPYC).", "Together these used 85 vCPU-minutes."]}}